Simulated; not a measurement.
{"formula": "CaMnIn4O8", "space_group": "R3m", "property": "electric field gradients and quadrupole couplings", "method": {"name": "r²SCAN+U (U = 1.7 eV on Mn)", "program": "dft", "known_error": "In our tests on 74 crystals, none a known magnet or with a U, 83 quadrupole couplings lay typically 10% from the measured ones, but small ones can be far off, and in four salts with nearly degenerate d orbitals Fe's Mössbauer splittings were mostly 1.6 to 3 times too large."}, "notes": ["The gradients are for atoms at rest. Vzz is the tensor's principal value of largest size. A coupling is the size of eQVzz/h, for the isotope's tabulated quadrupole moment Q (Stone, IAEA, INDC(NDS)-0833, 2021). A site's number counts its element's sites in the structure's order.", "Spin–orbit coupling is left out, which can move the gradients at and beside In. In our tests it moved some heavy elements' by next to nothing, and Bi's in Bi₂Se₃ by over half.", "The gradients are those of the magnetic state, whose order, uneven filling of the orbitals or slight distortion can give a site a gradient or an asymmetry that the structure's symmetry forbids. Where it makes a site's atoms differ, the largest is given. An NQR line leaves out the hyperfine field of that order, which would split it.", "The remaining notes are on the crystal's structure and ground state.", "r²SCAN+U can choose the wrong magnetic order, or give one to a crystal that really has none."], "caution": "Some of these results are doubtful; see the notes after them.", "values": {"sites": {"Ca": {"Vzz_1e21_V_per_m2": 0.19, "asymmetry": 0.01, "isotope": "43Ca", "quadrupole_coupling_size_MHz": 0.189, "highest_NQR_line_MHz": 0.041}, "Mn": {"Vzz_1e21_V_per_m2": -1.13, "asymmetry": 0.11, "isotope": "55Mn", "quadrupole_coupling_size_MHz": 9.0, "highest_NQR_line_MHz": 2.69}, "In1": {"Vzz_1e21_V_per_m2": 1.71, "asymmetry": 0.01, "Vzz_axis": "along c (towards a neighbouring O)", "isotope": "115In", "quadrupole_coupling_size_MHz": 32.0, "highest_NQR_line_MHz": 5.33}, "In2": {"Vzz_1e21_V_per_m2": 4.45, "asymmetry": 0.52, "Vzz_axis": "at 78° to its shortest bond (to O)", "isotope": "115In", "quadrupole_coupling_size_MHz": 83.1, "highest_NQR_line_MHz": 13.5}, "O1": {"Vzz_1e21_V_per_m2": -4.02, "asymmetry": 0.0, "isotope": "17O", "quadrupole_coupling_size_MHz": 2.49, "highest_NQR_line_MHz": 0.747}, "O2": {"Vzz_1e21_V_per_m2": 5.54, "asymmetry": 0.0, "isotope": "17O", "quadrupole_coupling_size_MHz": 3.43, "highest_NQR_line_MHz": 1.03}, "O3": {"Vzz_1e21_V_per_m2": 6.49, "asymmetry": 0.54, "isotope": "17O", "quadrupole_coupling_size_MHz": 4.01, "highest_NQR_line_MHz": 1.15}, "O4": {"Vzz_1e21_V_per_m2": -4.08, "asymmetry": 0.78, "isotope": "17O", "quadrupole_coupling_size_MHz": 2.53, "highest_NQR_line_MHz": 0.692}}}, "structure": {"cell": {"a": 6.502, "c": 15.73}, "sites": [["Ca", "3a", 0, 0, 0], ["Mn", "3a", 0, 0, 0.3752], ["In", "3a", 0, 0, 0.7572], ["In", "9b", 0.164, 0.836, 0.2121], ["O", "3a", 0, 0, 0.1397], ["O", "3a", 0, 0, 0.6216], ["O", "9b", 0.1558, 0.8442, 0.4662], ["O", "9b", 0.1845, 0.8155, 0.9555]], "relaxed_in": "r²SCAN+U (U = 1.7 eV on Mn)", "starting_structure": "a calculated one from the Alexandria database"}, "ground_state": {"method": "r²SCAN+U", "program": "dft", "energy_above_hull_meV_per_atom": 54, "magnetic_order": "antiferromagnetic", "kind_of_order_is_decided_in_this_method": false}, "notes_on_the_results": {"notes": ["By Löwdin's projections, In1's p orbital along the axis of Vzz holds 0.38 electrons, and the two across it 0.37 each on average; In2's p orbital along the axis of Vzz holds 0.40 electrons, and the two across it 0.41 each on average. These counts move charge from anions to cations, so they compare only between sites with like neighbours, and to about 0.03 electron. In our tests an imbalance of under 0.2 electron followed the gradient poorly.", "At Ca, Mn, O1, O2, O3 and O4, a coarser mesh of k-points may change the gradient by up to a quarter, or by 0.04 × 10²¹ V/m² where it is small.", "The remaining notes are on the crystal's structure and ground state.", "The magnetic order is undecided, since the lowest states are too close to rank with confidence.", "The electrons with a U may settle in several states, and this is the lowest that a search found in this cell.", "The crystal comes out as a metal with its U, which suits insulators: a U favours moments, and an order of charges or orbitals that would open a gap can be missed."]}, "run_times": {"this_property": ["r²SCAN+U single point with electric field gradients, 2 runs (28 atoms, spin-polarised): 68 s (150 k-points) and 88 s (280 k-points) on 16 vCPUs (AMD EPYC).", "r²SCAN+U single point (28 atoms, 256 k-points, spin-polarised): 2.0 min on 16 vCPUs (AMD EPYC).", "Together these used 74 vCPU-minutes."]}}